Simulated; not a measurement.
{"formula": "CaNi5Ga2", "space_group": "Immm", "property": "orbital make-up of the electronic states", "method": {"name": "r²SCAN, with Löwdin's projections of the states", "program": "our DFT code", "known_error": "In our tests on 61 crystals, our DFT code and VASP agreed within 0.05 eV on a centre and 1 point on a share nine times in ten, but another choice of orbitals often changes a share by 10 to 60% of itself, and typically moves a centre by 0.1 eV, or by 0.3 for an early metal's d and 0.7 for a metal's p."}, "notes": ["Our DFT code projects the states on free atoms' orbitals, made orthogonal by Löwdin's method, and our own script averages over energy, so counts and shares are approximate.", "A shell's centre is the mean energy of the middle 80% of its filled states, over all its element's atoms, and its marks are the means around their 10% and 90% points. Its count includes its share of the bonds, so a formally empty shell has one too.", "Energies are from the Fermi level, and states are counted down to −12 eV, or −17 for Ga 4s and Ga 4p. A shell may have gaps between its marks, so its centre is a mean and needn't be a level. Weight in a distant band can pull a mark far out, and the centre too.", "Densities of states are of both spins, and are converged to about 5%, except beside narrow peaks and in dips. Those at the Fermi level are averaged over about 0.1 eV, so beside a steep edge they take in its tail.", "The rest of the states lies in shells that aren't named, such as most elements' outer s, or in no orbital, as between the atoms. Most metals' empty p shells aren't projected on, so their neighbours' counts and shares take in part of that weight.", "The empty d shell of Ca is projected on for the shares, and not for the counts.", "The d shell of Ca is wide enough to take in part of the neighbours' states, so its weight at the Fermi level can be too high."], "values": {"filled_shells": {"Ni 3d": {"electrons_per_atom": 8.9, "centre_eV": -1.7, "lower_mark_eV": -3.2, "upper_mark_eV": -0.6}, "Ga 4s": {"electrons_per_atom": 1.4, "centre_eV": -6.97, "lower_mark_eV": -9.0, "upper_mark_eV": -2.5}, "Ga 4p": {"electrons_per_atom": 2.6, "centre_eV": -3.27, "lower_mark_eV": -5.8, "upper_mark_eV": -1.2}}, "states_at_the_fermi_level_per_eV_per_atom": 0.41, "mean_states_per_eV_per_atom_in_ranges_from_the_fermi_level": {"−1.5 to 0 eV": 1.84, "−0.3 to 0 eV": 0.51, "0 to 0.3 eV": 0.43, "0 to 1.5 eV": 0.48}, "shares_at_the_fermi_level_percent": {"Ni 3d": 65, "Ga 4p": 15, "Ca 3d": 6, "Ga 4s": 4, "the rest": 11}, "states_at_the_fermi_level_per_eV_per_atom_of_its_element": {"Ca 3d": 0.19, "Ni 3d": 0.43, "Ga 4s": 0.058, "Ga 4p": 0.24}}, "structure": {"cell": {"a": 3.644, "b": 6.595, "c": 9.314}, "sites": [["Ca", "2a", 0, 0, 0], ["Ni", "2d", 0.5, 0, 0.5], ["Ni", "8l", 0, 0.1845, 0.3629], ["Ga", "4j", 0.5, 0, 0.2533]], "relaxed_in": "r²SCAN", "starting_structure": "a calculated one from the Alexandria database"}, "ground_state": {"method": "r²SCAN", "program": "our DFT code", "energy_above_hull_meV_per_atom": 122, "magnetic_order": "none"}, "notes_on_the_results": {"notes": ["Within 1.5 eV of the Fermi level the density of states, per eV and atom and averaged over about 0.1 eV, is highest (2.75) at −0.95 eV. It stays above half of that from −2.98 to −0.43 eV, which reaches beyond those 1.5 eV. Within 1.5 eV of the Fermi level it is lowest (0.40) at the upper end of that range."]}, "run_times": {"this_property": ["Our DFT code, r²SCAN single point with density of states, 2 runs (8 atoms, 11×11×11 k-mesh, 21×21×21 k-mesh for the density of states): 54 to 59 s each on 16 vCPUs (AMD EPYC).", "Of these, the runs added for the analysis of the shells (methods run: r²SCAN) used 16 vCPU-minutes.", "Of these, the runs added for the analysis of the Fermi level (methods run: r²SCAN) used 14 vCPU-minutes.", "A calculation may also rest on runs that weren't added for it."]}}